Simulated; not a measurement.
{"formula": "Ti2Au6In", "space_group": "C2/m", "property": "electric field gradients and quadrupole couplings", "method": {"name": "r²SCAN", "program": "dft", "known_error": "These runs use's own PAW data, which differ from the ground state's."}, "notes": ["The gradients are for atoms at rest. Vzz is the tensor's principal value of largest size. A coupling is the size of eQVzz/h, for the isotope's tabulated quadrupole moment Q (Stone, IAEA, INDC(NDS)-0833, 2021). A site's number counts its element's sites in the structure's order.", "Spin–orbit coupling is left out, which can move the gradients at and beside Au and In. In our tests it moved some heavy elements' by next to nothing, and Bi's in Bi₂Se₃ by over half."], "caution": "Some of these results are doubtful; see the notes after them.", "structure": {"cell": {"a": 4.903, "b": 15.008, "c": 4.931, "beta": 119.58}, "sites": [["Ti", "4g", 0, 0.1644, 0], ["Au", "4i", 0.3286, 0, 0.1677], ["Au", "8j", 0.1617, 0.3303, 0.3272], ["In", "2c", 0, 0, 0.5]], "relaxed_in": "r²SCAN", "starting_structure": "a calculated one from the Alexandria database"}, "values": {"sites": {"Ti": {"Vzz_1e21_V_per_m2": -1.92, "asymmetry": 0.59, "isotope": "49Ti", "quadrupole_coupling_size_MHz": 11.4, "highest_NQR_line_MHz": 2.36}, "Au1": {"Vzz_1e21_V_per_m2": -10.5, "asymmetry": 0.83, "Vzz_axis": "along its bonds to Au and In", "isotope": "197Au", "quadrupole_coupling_size_MHz": 139, "highest_NQR_line_MHz": 77.2}, "Au2": {"Vzz_1e21_V_per_m2": -9.47, "asymmetry": 0.74, "Vzz_axis": "at 16° to its shortest bond (to Au)", "isotope": "197Au", "quadrupole_coupling_size_MHz": 125, "highest_NQR_line_MHz": 68.1}, "In": {"Vzz_1e21_V_per_m2": -1.97, "asymmetry": 0.03, "isotope": "115In", "quadrupole_coupling_size_MHz": 36.7, "highest_NQR_line_MHz": 6.12}}}, "ground_state": {"method": "r²SCAN", "program": "dft", "energy_above_hull_meV_per_atom": 55, "magnetic_order": "none"}, "notes_on_the_results": {"notes": ["By Löwdin's projections in the DFT code, Au1's d orbitals hold 9.66 electrons, and dxy + dx²−y² − (dxz + dyz)/2 − dz² is +0.03, with z along the axis of Vzz; Au2's d orbitals hold 9.63 electrons, and dxy + dx²−y² − (dxz + dyz)/2 − dz² is +0.03, with z along the axis of Vzz. These counts move charge from anions to cations, so they compare only between sites with like neighbours, and to about 0.03 electron. A positive imbalance makes Vzz more positive, but uneven p orbitals, which aren't counted, often outweigh it.", "The gradient at Au1 and Au2 is less sure than the known error says. Those of linear gold(I) were 11 to 38% too small, and those of square-planar gold(III) up to 1.9 mm/s off, most of all where the measured one is near zero.", "At Ti and In, a coarser mesh of k-points may change the gradient by up to a quarter, or by 0.04 × 10²¹ V/m² where it is small.", "Where the asymmetry is near 1, Vzz's sign and axis say little."]}, "run_times": {"this_property": ["r²SCAN single point with electric field gradients (9 atoms, 3,024 k-points): 64 s on 16 vCPUs (Intel Xeon).", "r²SCAN single point with electric field gradients on a coarser k-mesh as a check (9 atoms, 1,404 k-points): 31 s on 16 vCPUs (Intel Xeon).", "r²SCAN single point (9 atoms, 600 k-points): 13 s on 16 vCPUs (AMD EPYC).", "Together these used 29 vCPU-minutes."]}}